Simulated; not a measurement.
{"formula": "Ag7BiF12", "space_group": "R-3", "property": "orbital make-up of the electronic states", "method": {"name": "r²SCAN, with Löwdin's projections of the states", "program": "our DFT code", "known_error": "In our tests on 61 crystals, our DFT code and VASP agreed within 0.05 eV on a centre and 1 point on a share nine times in ten, but another choice of orbitals often changes a share by 10 to 60% of itself, and typically moves a centre by 0.1 eV, or by 0.3 for an early metal's d and 0.7 for a metal's p."}, "notes": ["Our DFT code projects the states on free atoms' orbitals, made orthogonal by Löwdin's method, and our own script averages over energy, so counts and shares are approximate.", "A shell's centre is the mean energy of the middle 80% of its filled states, over all its element's atoms, and its marks are the means around their 10% and 90% points. Its count includes its share of the bonds, so a formally empty shell has one too.", "What a shell has below the lowest energy that is counted, as in the 2s bands of N, O and F, is left out, so its count can be short.", "Energies are from the Fermi level, and states are counted down to −12 eV, or −17 for Bi 6s. A shell may have gaps between its marks, so its centre is a mean and needn't be a level. Weight in a distant band can pull a mark far out, and the centre too.", "Densities of states are of both spins, and are converged to about 5%, except beside narrow peaks and in dips. Those at the Fermi level are averaged over about 0.1 eV, so beside a steep edge they take in its tail.", "The rest of the states lies in shells that aren't named, such as most elements' outer s, or in no orbital, as between the atoms. Most metals' empty p shells aren't projected on, so their neighbours' counts and shares take in part of that weight.", "These states are calculated without spin–orbit coupling, which would split Bi 6p.", "The remaining notes are on the crystal's structure and ground state.", "Without a U, r²SCAN can turn an insulating oxide or halide with moments into a metal.", "r²SCAN can give a metal moments that are too large, or that the real one lacks, and can choose the wrong order."], "structure": {"cell": {"a": 12.812, "c": 6.525}, "sites": [["Ag", "3a", 0, 0, 0], ["Ag", "18f", 0.0116, 0.4343, 0.7899], ["Bi", "3b", 0, 0, 0.5], ["F", "18f", 0.025, 0.8777, 0.7206], ["F", "18f", 0.0428, 0.6155, 0.8275]], "relaxed_in": "r²SCAN", "starting_structure": "a calculated one from the Alexandria database"}, "values": {"filled_shells": {"Ag 4d": {"electrons_per_atom": 9.7, "centre_eV": -1.81, "lower_mark_eV": -4.1, "upper_mark_eV": -0.8}, "Bi 6s": {"electrons_per_atom": 1.8, "centre_eV": -8.46, "lower_mark_eV": -10.2, "upper_mark_eV": -1.4}, "Bi 6p": {"electrons_per_atom": 1.0, "centre_eV": -5.24, "lower_mark_eV": -5.9, "upper_mark_eV": -2.6}, "F 2p": {"electrons_per_atom": 5.7, "centre_eV": -3.91, "lower_mark_eV": -5.3, "upper_mark_eV": -1.4}}, "states_at_the_fermi_level_per_eV_per_atom": 0.47, "mean_states_per_eV_per_atom_in_ranges_from_the_fermi_level": {"−1.5 to 0 eV": 1.13, "−0.3 to 0 eV": 0.24, "0 to 0.3 eV": 0.33, "0 to 1.5 eV": 0.067}, "shares_at_the_fermi_level_percent": {"Ag 4d": 65, "F 2p": 31, "the rest": 4}, "states_at_the_fermi_level_per_eV_per_atom_of_its_element": {"Ag 4d": 0.87, "Bi 6s": 0.027, "Bi 6p": 0.026, "F 2p": 0.24}}, "ground_state": {"method": "r²SCAN", "program": "our DFT code", "energy_above_hull_meV_per_atom": 99, "magnetic_order": "ferromagnetic"}, "notes_on_the_results": {"notes": ["Within 1.5 eV of the Fermi level the density of states, per eV and atom and averaged over about 0.1 eV, is highest (2.53) at the lower end of that range. Within 1.5 eV of the Fermi level it is lowest (0.000) at +1.25 eV.", "The remaining notes are on the crystal's structure and ground state.", "The ground state's Fermi level lies about 0.3 eV below a gap of about 1.9 eV, with 2 holes between them for every 20 atoms."]}, "run_times": {"this_property": ["Our DFT code, r²SCAN single point with density of states (20 atoms, 7×7×7 k-mesh, 12×12×12 k-mesh for the density of states, spin-polarised): 2.5 min on 16 vCPUs (AMD EPYC)."]}}